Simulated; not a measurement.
{"formula": "YIr2Ga2", "space_group": "I4/mmm", "property": "orbital make-up of the electronic states", "method": {"name": "r²SCAN, with Löwdin's projections of the states", "program": "our DFT code", "known_error": "In our tests on 61 crystals, our DFT code and VASP agreed within 0.05 eV on a centre and 1 point on a share nine times in ten, but another choice of orbitals often changes a share by 10 to 60% of itself, and typically moves a centre by 0.1 eV, or by 0.3 for an early metal's d and 0.7 for a metal's p."}, "notes": ["Our DFT code projects the states on free atoms' orbitals, made orthogonal by Löwdin's method, and our own script averages over energy, so counts and shares are approximate.", "A shell's centre is the mean energy of the middle 80% of its filled states, over all its element's atoms, and its marks are the means around their 10% and 90% points. Its count includes its share of the bonds, so a formally empty shell has one too.", "Energies are from the Fermi level, and states are counted down to −12 eV, or −17 for Y 4d, Ga 4s and Ga 4p. A shell may have gaps between its marks, so its centre is a mean and needn't be a level. Weight in a distant band can pull a mark far out, and the centre too.", "Densities of states are of both spins, and are converged to about 5%, except beside narrow peaks and in dips. Those at the Fermi level are averaged over about 0.1 eV, so beside a steep edge they take in its tail.", "The rest of the states lies in shells that aren't named, such as most elements' outer s, or in no orbital, as between the atoms. Most metals' empty p shells aren't projected on, so their neighbours' counts and shares take in part of that weight.", "The d shell of Y is wide enough to take in part of the neighbours' states, so its weight in the filled states and at the Fermi level can be too high.", "These states are calculated without spin–orbit coupling, which would split Ir 5d."], "caution": "The crystal's structure or ground state is in some doubt; see the notes after the results.", "structure": {"cell": {"a": 4.027, "c": 11.161}, "sites": [["Y", "2a", 0, 0, 0], ["Ir", "4e", 0, 0, 0.3868], ["Ga", "4d", 0, 0.5, 0.25]], "relaxed_in": "r²SCAN", "starting_structure": "a calculated one from the Alexandria database"}, "values": {"filled_shells": {"Y 4d": {"electrons_per_atom": 1.8, "centre_eV": -3.09, "lower_mark_eV": -6.2, "upper_mark_eV": -0.5}, "Ir 5d": {"electrons_per_atom": 8.1, "centre_eV": -2.91, "lower_mark_eV": -4.8, "upper_mark_eV": -1.1}, "Ga 4s": {"electrons_per_atom": 1.1, "centre_eV": -7.28, "lower_mark_eV": -10.0, "upper_mark_eV": -3.1}, "Ga 4p": {"electrons_per_atom": 2.1, "centre_eV": -4.07, "lower_mark_eV": -8.1, "upper_mark_eV": -0.8}}, "states_at_the_fermi_level_per_eV_per_atom": 0.63, "mean_states_per_eV_per_atom_in_ranges_from_the_fermi_level": {"−1.5 to 0 eV": 0.46, "−0.3 to 0 eV": 0.62, "0 to 0.3 eV": 0.59, "0 to 1.5 eV": 0.55}, "shares_at_the_fermi_level_percent": {"Ir 5d": 44, "Ga 4p": 23, "Y 4d": 18, "Ga 4s": 3, "the rest": 12}, "states_at_the_fermi_level_per_eV_per_atom_of_its_element": {"Y 4d": 0.55, "Ir 5d": 0.69, "Ga 4s": 0.048, "Ga 4p": 0.36}}, "ground_state": {"method": "r²SCAN", "program": "our DFT code", "energy_above_hull_meV_per_atom": 90, "magnetic_order": "none"}, "notes_on_the_results": {"notes": ["Within 1.5 eV of the Fermi level the density of states, per eV and atom and averaged over about 0.1 eV, is highest (0.83) at the lower end of that range. Within 1.5 eV of the Fermi level it is lowest (0.25) at −1.30 eV.", "The remaining notes are on the crystal's structure and ground state.", "Another structure of this formula, one from OQMD in space group P4/nmm, lies 85 meV per atom below the crystal."]}, "run_times": {"this_property": ["Our DFT code, r²SCAN single point with density of states (5 atoms, 9×9×9 k-mesh, 17×17×17 k-mesh for the density of states): 42 s on 4 vCPUs (Intel Xeon)."]}}